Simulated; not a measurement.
{"material": "amorphous Ta₁O₁.₅₂N₀.₆₅ on Si₃Ge", "family": "amorphous insulators on silicon, germanium and other cubic channels", "design": {"channel": "Si3Ge", "host": "Ta", "guest": null, "share": 0.4, "nitrogen": 0.3}, "what": "one periodic stack of amorphous Ta₁O₁.₅₂N₀.₆₅ and Si₃Ge(001), with two interfaces", "formula": "Ta36Ge24N28O64Si64", "method": "A stack is periodic, with two abrupt interfaces on Si₃Ge(001), and has no native oxide, interlayer, hydrogen or fixed charge. The insulator has just enough extra anions to take the electrons of the faces' cut bonds. The channel is an unstrained, ordered cell of eight atoms, and not a random alloy. The insulator was melted and quenched between the faces by the learned potential PET-MAD, with every mass set to 25 u, under restraints that keep the channel whole, its back bonds free of anions, the anions apart and the film unpolarised. Then r²SCAN relaxed it for up to about eight steps at one k-point, with the channel's inner planes held, and lined up the two sides by the potentials at their atoms. The insulator's edges are medians over 6 cells of the glass alone, which PET-MAD quenched and r²SCAN relaxed. They are from PBE0 with 1/ε∞ of exact exchange, in one snapshot of PET-MAD's zero-point and 300 K vibrations. The channel's edges are HSE06's at r²SCAN's lattice, with the valence edge raised as spin–orbit coupling raises r²SCAN's. The code is our DFT code, but for the channel's lattice and spin–orbit shift and the glass's ε∞, which are VASP's.", "check_against_measurements": {"summary": "This method failed its check, against internal photoemission from one group on 12 channels and photoemission from seven groups on silicon. Between channels, a change in the insulator's conduction edge over the channel's valence edge was 0.68 eV off (root mean square), where 0.5 was allowed and predicting no change gives 0.70. A change of insulator was 0.69 eV off for electrons, against 0.64, and 0.87 for holes, against 0.92. Without silica, both were about twice as far off as predicting no change. Against internal photoemission, the conduction edges of insulators other than silica lay 0.5 eV too low on silicon, on average, and 0.5 eV too high on germanium. Barriers for holes were 0.7 eV too high on average, and Al₂O₃'s and HfO₂'s on silicon 0.9 to 2.3 eV too high. Nine of the alloy channels weren't compared, SiGe among them. The channel's gap, which the barrier for electrons subtracts, is unchecked, as are the density, the permittivity and the bonds.", "properties": {}}, "caveats": ["The potential feels no long-range field, and it sets where the ions near the interface end up, and so the interface's dipole. Melting eight pairs again in r²SCAN moved their mean barriers by up to 0.7 eV, and the standard errors leave that out.", "A stack has a gap if r²SCAN gives it over 0.3 eV at its one k-point. The others are averaged in, and the mean is unsound if they are the majority.", "By our own rule, a cell is partly crystallised if its cations' strongest Bragg peak is over half a perfect crystal's. Glassy ones have 0.15 to 0.4 of it, and some lie between.", "The hybrid's gaps of these glasses can miss those of real films by about 2 eV either way. Silica's is 9.9 eV against a measured 8.9 (Afanas'ev and Stesmans, 2000)."], "against_photoemission": "This very pair wasn't compared. In the check's Ta₂O₅ on Si, the barrier for holes is 0.53 eV above one group's measured value. Nitrogen moves the valence edge, and this design may miss by another amount.", "this_stack": {"electron_barrier_ev": 0.352, "hole_barrier_ev": 2.544, "r2scan_gap_at_one_k_point_ev": 0.73}, "mean_of_all_stacks": {"electron_barrier_ev": 0.237, "hole_barrier_ev": 2.66, "percent_with_a_gap": 80.0}, "partly_crystallised": false, "strongest_bragg_peak_of_the_cations": 0.314, "mean_atom_of_the_channel_faces": {"bonds_to_insulator_anions": 2.0, "bonds_to_insulator_cations": 0.0, "bonds_along_the_face": 0.0, "share_with_under_four_bonds": 0.062}, "largest_force_left_ev_angstrom": 0.162, "quench_ps": 13.8, "structure_from_learned_potential": {"lattice_angstrom": [[10.99, 0.0, 0.0], [0.0, 10.99, 0.0], [0.0, 0.0, 31.144]], "sites_fractional": [["Si", 0.0268, 0.0216, 0.4369], ["Si", 0.2499, 0.2032, 0.4509], ["Si", 0.0069, 0.5121, 0.4417], ["Si", 0.2243, 0.7151, 0.4431], ["Si", 0.5213, 0.0232, 0.4467], ["Si", 0.7348, 0.2202, 0.4399], ["Si", 0.5126, 0.5074, 0.4442], ["Si", 0.7095, 0.7074, 0.4452], ["Ge", 0.1312, 0.3619, 0.4053], ["Si", 0.3821, 0.121, 0.3989], ["Ge", 0.1267, 0.8657, 0.3982], ["Si", 0.3747, 0.6181, 0.3995], ["Ge", 0.6216, 0.3673, 0.3993], ["Si", 0.8794, 0.1242, 0.3954], ["Ge", 0.6152, 0.8647, 0.4029], ["Si", 0.8655, 0.6196, 0.3988], ["Si", 0.0033, 0.2525, 0.354], ["Ge", 0.2529, 0.9977, 0.3538], ["Si", 0.9933, 0.7454, 0.3541], ["Ge", 0.2474, 0.4933, 0.3552], ["Si", 0.4967, 0.2484, 0.3533], ["Ge", 0.7471, 0.9927, 0.3548], ["Si", 0.4937, 0.7472, 0.3546], ["Ge", 0.7467, 0.4951, 0.3531], ["Si", 0.1236, 0.1264, 0.3088], ["Si", 0.3764, 0.3736, 0.3088], ["Si", 0.1236, 0.6264, 0.3088], ["Si", 0.3764, 0.8736, 0.3088], ["Si", 0.6236, 0.1264, 0.3088], ["Si", 0.8764, 0.3736, 0.3088], ["Si", 0.6236, 0.6264, 0.3088], ["Si", 0.8764, 0.8736, 0.3088], ["Si", 0.9986, 0.0014, 0.2656], ["Si", 0.2514, 0.2486, 0.2656], ["Si", 0.9986, 0.5014, 0.2656], ["Si", 0.2514, 0.7486, 0.2656], ["Si", 0.4986, 0.0014, 0.2656], ["Si", 0.7514, 0.2486, 0.2656], ["Si", 0.4986, 0.5014, 0.2656], ["Si", 0.7514, 0.7486, 0.2656], ["Ge", 0.1236, 0.3736, 0.2215], ["Si", 0.3764, 0.1264, 0.2215], ["Ge", 0.1236, 0.8736, 0.2215], ["Si", 0.3764, 0.6264, 0.2215], ["Ge", 0.6236, 0.3736, 0.2215], ["Si", 0.8764, 0.1264, 0.2215], ["Ge", 0.6236, 0.8736, 0.2215], ["Si", 0.8764, 0.6264, 0.2215], ["Si", 0.9986, 0.2486, 0.1764], ["Ge", 0.2514, 0.0014, 0.1764], ["Si", 0.9986, 0.7486, 0.1764], ["Ge", 0.2514, 0.5014, 0.1764], ["Si", 0.4986, 0.2486, 0.1764], ["Ge", 0.7514, 0.0014, 0.1764], ["Si", 0.4986, 0.7486, 0.1764], ["Ge", 0.7514, 0.5014, 0.1764], ["Si", 0.1236, 0.1264, 0.1323], ["Si", 0.3764, 0.3736, 0.1323], ["Si", 0.1236, 0.6264, 0.1323], ["Si", 0.3764, 0.8736, 0.1323], ["Si", 0.6236, 0.1264, 0.1323], ["Si", 0.8764, 0.3736, 0.1323], ["Si", 0.6236, 0.6264, 0.1323], ["Si", 0.8764, 0.8736, 0.1323], ["Si", 0.0031, 0.0057, 0.0899], ["Si", 0.2475, 0.2528, 0.0904], ["Si", 0.9992, 0.5035, 0.09], ["Si", 0.253, 0.7455, 0.0876], ["Si", 0.4947, 0.0088, 0.0913], ["Si", 0.7551, 0.2499, 0.0851], ["Si", 0.5062, 0.497, 0.086], ["Si", 0.7425, 0.7553, 0.0907], ["Ge", 0.1097, 0.3638, 0.0462], ["Si", 0.3808, 0.1386, 0.0472], ["Ge", 0.1211, 0.874, 0.0451], ["Si", 0.3809, 0.6229, 0.043], ["Ge", 0.6361, 0.3773, 0.0346], ["Si", 0.9051, 0.1439, 0.0436], ["Ge", 0.6179, 0.8879, 0.0483], ["Si", 0.8767, 0.6388, 0.0503], ["Si", 0.9893, 0.2815, 0.9814], ["Ge", 0.2543, 0.0087, 0.006], ["Si", 0.97, 0.775, 0.0028], ["Ge", 0.2535, 0.4776, 0.0015], ["Si", 0.4757, 0.2676, 0.9956], ["Ge", 0.7834, 0.9923, 0.0098], ["Si", 0.5093, 0.7526, 0.0023], ["Ge", 0.8073, 0.5089, 0.9935], ["N", 0.0074, 0.7367, 0.543], ["O", 0.9291, 0.4503, 0.5745], ["O", 0.5055, 0.1903, 0.9513], ["O", 0.1709, 0.4323, 0.6317], ["N", 0.2483, 0.0337, 0.9516], ["O", 0.1976, 0.6294, 0.5818], ["Ta", 0.7812, 0.4131, 0.7029], ["O", 0.8324, 0.011, 0.7274], ["N", 0.8036, 0.544, 0.7485], ["Ta", 0.3665, 0.259, 0.6398], ["Ta", 0.6899, 0.9505, 0.7633], ["O", 0.3801, 0.2061, 0.7167], ["Ta", 0.6274, 0.0955, 0.9222], ["O", 0.3779, 0.7004, 0.6366], ["O", 0.2048, 0.2321, 0.8025], ["N", 0.3634, 0.975, 0.588], ["Ta", 0.3113, 0.5465, 0.6176], ["O", 0.3089, 0.2962, 0.8995], ["O", 0.9274, 0.4153, 0.6655], ["O", 0.5634, 0.9018, 0.8024], ["Ta", 0.1947, 0.3823, 0.7784], ["O", 0.0454, 0.6883, 0.97], ["N", 0.0432, 0.659, 0.8798], ["Ta", 0.4376, 0.9854, 0.8362], ["N", 0.6078, 0.6111, 0.4693], ["O", 0.8538, 0.6766, 0.6134], ["N", 0.5501, 0.1042, 0.8603], ["O", 0.3425, 0.6123, 0.8777], ["N", 0.7398, 0.0929, 0.794], ["Ta", 0.9228, 0.029, 0.6709], ["N", 0.9504, 0.4334, 0.9773], ["O", 0.3305, 0.9516, 0.6807], ["O", 0.2638, 0.7405, 0.4956], ["N", 0.3152, 0.002, 0.7862], ["N", 0.5542, 0.0405, 0.7314], ["Ta", 0.1872, 0.9949, 0.6448], ["O", 0.9706, 0.1843, 0.6956], ["O", 0.7918, 0.252, 0.5689], ["N", 0.8702, 0.2604, 0.8226], ["O", 0.1923, 0.4635, 0.5218], ["O", 0.6132, 0.828, 0.636], ["Ta", 0.5173, 0.442, 0.8044], ["O", 0.946, 0.4653, 0.4863], ["Ta", 0.5423, 0.5813, 0.5333], ["Ta", 0.383, 0.037, 0.7301], ["O", 0.3886, 0.4205, 0.6559], ["O", 0.6222, 0.7066, 0.8916], ["N", 0.156, 0.3677, 0.7205], ["Ta", 0.9671, 0.8221, 0.6038], ["O", 0.6368, 0.115, 0.4535], ["Ta", 0.4185, 0.0953, 0.547], ["N", 0.319, 0.2113, 0.5005], ["Ta", 0.8991, 0.8485, 0.5155], ["O", 0.9663, 0.9701, 0.481], ["Ta", 0.1505, 0.0528, 0.8205], ["Ta", 0.0867, 0.3238, 0.6689], ["O", 0.7422, 0.2032, 0.8905], ["Ta", 0.8802, 0.4394, 0.8003], ["O", 0.7744, 0.0883, 0.6406], ["Ta", 0.7977, 0.5032, 0.6066], ["O", 0.2867, 0.0622, 0.864], ["O", 0.0309, 0.2384, 0.5269], ["Ta", 0.4599, 0.7132, 0.9065], ["N", 0.8537, 0.8599, 0.9794], ["Ta", 0.6854, 0.2001, 0.6103], ["N", 0.8955, 0.3473, 0.7481], ["Ta", 0.0335, 0.5535, 0.9302], ["O", 0.4651, 0.0054, 0.495], ["Ta", 0.6735, 0.2185, 0.8295], ["Ta", 0.2093, 0.1614, 0.914], ["Ta", 0.561, 0.2448, 0.7236], ["O", 0.734, 0.2297, 0.715], ["Ta", 0.7431, 0.7496, 0.6639], ["O", 0.4143, 0.8537, 0.8726], ["N", 0.4101, 0.5025, 0.5715], ["O", 0.1386, 0.1057, 0.453], ["N", 0.6788, 0.5277, 0.5652], ["O", 0.804, 0.8302, 0.7944], ["O", 0.014, 0.0248, 0.6188], ["O", 0.4234, 0.7898, 0.9606], ["N", 0.5027, 0.7426, 0.5557], ["N", 0.8836, 0.8499, 0.6635], ["O", 0.0727, 0.8958, 0.8305], ["O", 0.7154, 0.1008, 0.9739], ["Ta", 0.931, 0.2472, 0.8846], ["O", 0.6995, 0.4072, 0.8218], ["O", 0.6935, 0.7741, 0.7246], ["O", 0.8282, 0.6131, 0.9432], ["N", 0.5437, 0.2669, 0.7864], ["O", 0.8513, 0.8256, 0.8875], ["O", 0.4761, 0.5523, 0.9395], ["O", 0.4749, 0.4249, 0.86], ["O", 0.0258, 0.0951, 0.7798], ["O", 0.3732, 0.3688, 0.9797], ["O", 0.0911, 0.9771, 0.6932], ["O", 0.5796, 0.6078, 0.7952], ["O", 0.5964, 0.4131, 0.7199], ["O", 0.7167, 0.3613, 0.6386], ["Ta", 0.4581, 0.8241, 0.604], ["O", 0.6414, 0.9267, 0.9258], ["Ta", 0.3363, 0.3737, 0.528], ["N", 0.0679, 0.1402, 0.8728], ["O", 0.7355, 0.5736, 0.6684], ["O", 0.5338, 0.2066, 0.6543], ["O", 0.9049, 0.2143, 0.9444], ["N", 0.4539, 0.451, 0.4913], ["Ta", 0.9564, 0.7651, 0.8468], ["Ta", 0.9053, 0.333, 0.5259], ["Ta", 0.731, 0.6722, 0.7783], ["O", 0.1207, 0.2524, 0.9576], ["O", 0.7688, 0.7753, 0.4871], ["O", 0.5789, 0.121, 0.5696], ["N", 0.3789, 0.2554, 0.5794], ["O", 0.3525, 0.4569, 0.7826], ["N", 0.2027, 0.1806, 0.6492], ["N", 0.8583, 0.9129, 0.568], ["Ta", 0.7469, 0.7705, 0.9352], ["O", 0.0572, 0.4609, 0.8038], ["N", 0.1048, 0.623, 0.4586], ["O", 0.138, 0.8416, 0.6179], ["O", 0.8562, 0.6219, 0.8224], ["Ta", 0.1464, 0.6376, 0.523], ["Ta", 0.8833, 0.171, 0.76], ["Ta", 0.3562, 0.4633, 0.9112], ["O", 0.7931, 0.2718, 0.4832], ["N", 0.2037, 0.5078, 0.9437], ["O", 0.9768, 0.4088, 0.8892], ["O", 0.6363, 0.7081, 0.9798]]}, "structure_after_r2scan": {"lattice_angstrom": [[10.99, 0.0, 0.0], [0.0, 10.99, 0.0], [0.0, 0.0, 31.144]], "sites_fractional": [["Si", 0.0247, 0.0209, 0.4336], ["Si", 0.2455, 0.2016, 0.4485], ["Si", 0.9998, 0.5085, 0.4388], ["Si", 0.2231, 0.7118, 0.4428], ["Si", 0.5254, 0.0299, 0.4448], ["Si", 0.7367, 0.2248, 0.4357], ["Si", 0.5072, 0.5079, 0.4412], ["Si", 0.6977, 0.7136, 0.445], ["Ge", 0.1269, 0.3589, 0.4048], ["Si", 0.3826, 0.1231, 0.3981], ["Ge", 0.1282, 0.8644, 0.3978], ["Si", 0.372, 0.6193, 0.3983], ["Ge", 0.6188, 0.3688, 0.3974], ["Si", 0.8785, 0.1236, 0.3932], ["Ge", 0.6113, 0.8681, 0.4014], ["Si", 0.8567, 0.6216, 0.3999], ["Si", 0.0025, 0.2511, 0.3526], ["Ge", 0.2534, 0.9979, 0.3533], ["Si", 0.9921, 0.7439, 0.3543], ["Ge", 0.2448, 0.4928, 0.3547], ["Si", 0.4957, 0.2481, 0.3519], ["Ge", 0.746, 0.9924, 0.3536], ["Si", 0.4923, 0.747, 0.3533], ["Ge", 0.7453, 0.4967, 0.352], ["Si", 0.1236, 0.1264, 0.3088], ["Si", 0.3764, 0.3736, 0.3088], ["Si", 0.1236, 0.6264, 0.3088], ["Si", 0.3764, 0.8736, 0.3088], ["Si", 0.6236, 0.1264, 0.3088], ["Si", 0.8764, 0.3736, 0.3088], ["Si", 0.6236, 0.6264, 0.3088], ["Si", 0.8764, 0.8736, 0.3088], ["Si", 0.9986, 0.0014, 0.2656], ["Si", 0.2514, 0.2486, 0.2656], ["Si", 0.9986, 0.5014, 0.2656], ["Si", 0.2514, 0.7486, 0.2656], ["Si", 0.4986, 0.0014, 0.2656], ["Si", 0.7514, 0.2486, 0.2656], ["Si", 0.4986, 0.5014, 0.2656], ["Si", 0.7514, 0.7486, 0.2656], ["Ge", 0.1236, 0.3736, 0.2215], ["Si", 0.3764, 0.1264, 0.2215], ["Ge", 0.1236, 0.8736, 0.2215], ["Si", 0.3764, 0.6264, 0.2215], ["Ge", 0.6236, 0.3736, 0.2215], ["Si", 0.8764, 0.1264, 0.2215], ["Ge", 0.6236, 0.8736, 0.2215], ["Si", 0.8764, 0.6264, 0.2215], ["Si", 0.9986, 0.2486, 0.1764], ["Ge", 0.2514, 0.0014, 0.1764], ["Si", 0.9986, 0.7486, 0.1764], ["Ge", 0.2514, 0.5014, 0.1764], ["Si", 0.4986, 0.2486, 0.1764], ["Ge", 0.7514, 0.0014, 0.1764], ["Si", 0.4986, 0.7486, 0.1764], ["Ge", 0.7514, 0.5014, 0.1764], ["Si", 0.1236, 0.1264, 0.1323], ["Si", 0.3764, 0.3736, 0.1323], ["Si", 0.1236, 0.6264, 0.1323], ["Si", 0.3764, 0.8736, 0.1323], ["Si", 0.6236, 0.1264, 0.1323], ["Si", 0.8764, 0.3736, 0.1323], ["Si", 0.6236, 0.6264, 0.1323], ["Si", 0.8764, 0.8736, 0.1323], ["Si", 0.0035, 0.006, 0.089], ["Si", 0.2482, 0.2524, 0.0902], ["Si", 0.001, 0.5008, 0.0896], ["Si", 0.2523, 0.7462, 0.0873], ["Si", 0.496, 0.0073, 0.091], ["Si", 0.7549, 0.2488, 0.0849], ["Si", 0.5063, 0.4957, 0.0858], ["Si", 0.7423, 0.754, 0.0904], ["Ge", 0.1107, 0.3603, 0.0445], ["Si", 0.3808, 0.1369, 0.0469], ["Ge", 0.1197, 0.8733, 0.0434], ["Si", 0.3803, 0.6218, 0.0428], ["Ge", 0.6346, 0.3747, 0.0339], ["Si", 0.9004, 0.1393, 0.0419], ["Ge", 0.6153, 0.8842, 0.047], ["Si", 0.8771, 0.6365, 0.0503], ["Si", 0.9858, 0.274, 0.9826], ["Ge", 0.2556, 0.0076, 0.0046], ["Si", 0.9685, 0.7702, 0.0022], ["Ge", 0.2556, 0.4757, 0.0025], ["Si", 0.4756, 0.2645, 0.9951], ["Ge", 0.7812, 0.9846, 0.0095], ["Si", 0.508, 0.748, 0.0015], ["Ge", 0.8064, 0.506, 0.9942], ["N", 0.9813, 0.727, 0.5351], ["O", 0.9127, 0.4524, 0.5729], ["O", 0.5087, 0.1913, 0.9502], ["O", 0.1561, 0.4333, 0.6306], ["N", 0.2592, 0.0273, 0.9495], ["O", 0.1622, 0.62, 0.577], ["Ta", 0.778, 0.4075, 0.7004], ["O", 0.8287, 0.0082, 0.7239], ["N", 0.7898, 0.536, 0.7464], ["Ta", 0.3713, 0.2624, 0.6369], ["Ta", 0.6865, 0.948, 0.7599], ["O", 0.3809, 0.2025, 0.7135], ["Ta", 0.6268, 0.0901, 0.9214], ["O", 0.3512, 0.7048, 0.6322], ["O", 0.1961, 0.2251, 0.8], ["N", 0.3449, 0.9804, 0.5866], ["Ta", 0.286, 0.5515, 0.6119], ["O", 0.3034, 0.2923, 0.8985], ["O", 0.9231, 0.4048, 0.6652], ["O", 0.5579, 0.9008, 0.7991], ["Ta", 0.191, 0.3774, 0.7778], ["O", 0.0423, 0.684, 0.9687], ["N", 0.0374, 0.6486, 0.8795], ["Ta", 0.434, 0.9813, 0.8344], ["N", 0.5943, 0.6162, 0.4674], ["O", 0.8281, 0.673, 0.6076], ["N", 0.5476, 0.0999, 0.8584], ["O", 0.3387, 0.6036, 0.8778], ["N", 0.7335, 0.0923, 0.7907], ["Ta", 0.9314, 0.0234, 0.668], ["N", 0.9469, 0.4282, 0.9767], ["O", 0.3256, 0.9539, 0.6752], ["O", 0.2448, 0.7159, 0.4967], ["N", 0.3113, 0.999, 0.7833], ["N", 0.5498, 0.0324, 0.7269], ["Ta", 0.1861, 0.0031, 0.6353], ["O", 0.9737, 0.1779, 0.6971], ["O", 0.7737, 0.253, 0.562], ["N", 0.8694, 0.2568, 0.8221], ["O", 0.1849, 0.4462, 0.5178], ["O", 0.5993, 0.8218, 0.6348], ["Ta", 0.5123, 0.4397, 0.8067], ["O", 0.9643, 0.4845, 0.491], ["Ta", 0.5233, 0.5891, 0.5303], ["Ta", 0.3776, 0.0328, 0.7259], ["O", 0.3798, 0.4255, 0.6484], ["O", 0.6161, 0.6987, 0.8912], ["N", 0.1578, 0.3667, 0.719], ["Ta", 0.9571, 0.8021, 0.5968], ["O", 0.6416, 0.1215, 0.4542], ["Ta", 0.4132, 0.0927, 0.5443], ["N", 0.3142, 0.2059, 0.4987], ["Ta", 0.8839, 0.8536, 0.5115], ["O", 0.9592, 0.9686, 0.4766], ["Ta", 0.1464, 0.0445, 0.8192], ["Ta", 0.0848, 0.3187, 0.6685], ["O", 0.7446, 0.187, 0.8882], ["Ta", 0.8763, 0.431, 0.7991], ["O", 0.7791, 0.0901, 0.6363], ["Ta", 0.7747, 0.5003, 0.6029], ["O", 0.2842, 0.0578, 0.8619], ["O", 0.0196, 0.2362, 0.5277], ["Ta", 0.4548, 0.7094, 0.906], ["N", 0.8521, 0.854, 0.9779], ["Ta", 0.6799, 0.1923, 0.6073], ["N", 0.8912, 0.3425, 0.747], ["Ta", 0.031, 0.5444, 0.9312], ["O", 0.4672, 0.0062, 0.493], ["Ta", 0.6712, 0.2139, 0.8284], ["Ta", 0.2089, 0.1546, 0.9133], ["Ta", 0.5601, 0.2392, 0.7231], ["O", 0.7333, 0.2268, 0.7124], ["Ta", 0.7352, 0.7471, 0.6606], ["O", 0.412, 0.8473, 0.8701], ["N", 0.3889, 0.51, 0.5664], ["O", 0.1338, 0.1053, 0.4517], ["N", 0.6572, 0.5268, 0.5615], ["O", 0.7941, 0.8279, 0.7909], ["O", 0.0191, 0.0648, 0.6182], ["O", 0.4221, 0.7884, 0.9601], ["N", 0.4889, 0.7524, 0.5537], ["N", 0.8766, 0.8467, 0.6565], ["O", 0.0728, 0.8867, 0.829], ["O", 0.7126, 0.091, 0.9728], ["Ta", 0.9312, 0.2401, 0.8847], ["O", 0.6964, 0.4027, 0.8224], ["O", 0.6897, 0.7678, 0.7216], ["O", 0.825, 0.6078, 0.9424], ["N", 0.5416, 0.2683, 0.7849], ["O", 0.8476, 0.8152, 0.8852], ["O", 0.4709, 0.5506, 0.9405], ["O", 0.4785, 0.4163, 0.8626], ["O", 0.0198, 0.0849, 0.7786], ["O", 0.3723, 0.3649, 0.9787], ["O", 0.0909, 0.9654, 0.6857], ["O", 0.5729, 0.6037, 0.7945], ["O", 0.5891, 0.4026, 0.7119], ["O", 0.7121, 0.3554, 0.635], ["Ta", 0.4432, 0.8265, 0.6031], ["O", 0.6426, 0.9201, 0.9236], ["Ta", 0.3344, 0.37, 0.5248], ["N", 0.0654, 0.1303, 0.8718], ["O", 0.7315, 0.5681, 0.6654], ["O", 0.5345, 0.2027, 0.6508], ["O", 0.8972, 0.2152, 0.9439], ["N", 0.4466, 0.4507, 0.4878], ["Ta", 0.9561, 0.7551, 0.8457], ["Ta", 0.8975, 0.3338, 0.5249], ["Ta", 0.7242, 0.6674, 0.7765], ["O", 0.1139, 0.2392, 0.9557], ["O", 0.7415, 0.791, 0.4875], ["O", 0.5737, 0.1012, 0.5692], ["N", 0.3876, 0.2565, 0.576], ["O", 0.3486, 0.451, 0.785], ["N", 0.2081, 0.1844, 0.6468], ["N", 0.8652, 0.9154, 0.5665], ["Ta", 0.7446, 0.765, 0.934], ["O", 0.053, 0.4583, 0.8011], ["N", 0.101, 0.6196, 0.4503], ["O", 0.1194, 0.8566, 0.6072], ["O", 0.8537, 0.6187, 0.8188], ["Ta", 0.1112, 0.6097, 0.516], ["Ta", 0.8814, 0.1654, 0.7577], ["Ta", 0.3534, 0.458, 0.9125], ["O", 0.8037, 0.2947, 0.4747], ["N", 0.2007, 0.5019, 0.9446], ["O", 0.982, 0.4003, 0.8892], ["O", 0.634, 0.7024, 0.9786]]}, "definitions": "The barrier for holes is the channel's valence edge less the insulator's, and that for electrons is the insulator's conduction edge less the channel's. By our own rule, the glass's valence edge passes over one filled level for every 20 anions, which in oxides usually puts it 0.2 to 0.7 eV under the highest, and with nitrogen can put it further. Its conduction edge passes over up to as many empty levels that are spread over fewer than ten atoms.", "run_times": ["r²SCAN and HSE06 on the channel's crystal in our DFT code (8 atoms): 120 s on 16 vCPUs (Intel Xeon).", "melt, quench and vibrations of the glass with PET-MAD, 6 runs (98 atoms): 1,614 to 2,679 s each on 4 vCPUs (AMD EPYC).", "r²SCAN relaxation of the glass in our DFT code, 6 runs (98 atoms): 198 to 735 s each on 16 vCPUs (AMD EPYC, Intel Xeon).", "levels of the glass in our DFT code, once with HSE06 and twice with dielectric-dependent PBE0, 6 runs (98 atoms): 195 to 745 s each on 16 vCPUs (AMD EPYC, Intel Xeon).", "melt and quench of the insulator on the channel with PET-MAD, 10 runs (216 atoms): 876 to 1,719 s each on 16 vCPUs (AMD EPYC).", "r²SCAN relaxation of the stack in our DFT code, 10 runs (216 atoms): 180 to 550 s each on 16 vCPUs (AMD EPYC, Intel Xeon)."]}